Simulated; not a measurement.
{"formula": "FeCoNiPt", "space_group": "Pmmm", "property": "magnetocrystalline anisotropy and orbital moments", "method": {"name": "r²SCAN with spin–orbit coupling, in the projected form, by second variation, summed by tetrahedra", "program": "dft", "known_error": "On 20 ferromagnetic metals in our tests, given their measured structures and orders, it had the measured easy direction for 16 and the anisotropy constant within a factor of two for 10, but another order can reverse its sign. r²SCAN has no unique form for spins that can tilt. On 60 random magnets with small cells, in the DFT code but with smearing, older PAW data and coarser k-meshes, the spin–orbit part in its multicollinear form, which we trust less, differed from the projected form's by a median of 21%, and had the other sign for 6. In the projected form, second variation came within 10% of self-consistent runs for 56 of the 58 of those that had both."}, "notes": ["The anisotropy field is 2K/M, the magnetic hardness is √(K/μ₀M²), and the bound on the energy product is for a coercivity as large as that field.", "With so heavy an element, second variation can be a third off a self-consistent result.", "The anisotropy is for 0 K, and includes the dipolar energy. We haven't tested the orbital moments against measurements.", "The remaining notes are on the crystal's structure and ground state.", "r²SCAN puts the magnetic metals Cr, Fe and Co too low in energy beside many of their compounds, so one that has been made can seem unstable, most of all where that element is among its competing phases.", "r²SCAN can give a metal moments that are too large, or that the real one lacks, and can choose the wrong order."], "structure": {"cell": {"a": 3.609, "b": 3.665, "c": 3.723}, "sites": [["Fe", "1a", 0, 0, 0], ["Co", "1f", 0.5, 0.5, 0], ["Ni", "1d", 0.5, 0, 0.5], ["Pt", "1g", 0, 0.5, 0.5]], "relaxed_in": "r²SCAN", "starting_structure": "a calculated one from the Alexandria database"}, "values": {"anisotropy_constant_MJ_per_m3": 6.0, "anisotropy_energy_meV_per_magnetic_atom": 0.62, "easy_axis": "c", "hard_axis": "a", "direction_is_clear_of_the_k_point_error": true, "anisotropy_field_T": 11, "magnetic_hardness_parameter": 1.93, "bound_on_the_energy_product_kJ_per_m3": 404, "spin_magnetisation_T": 1.43, "orbital_moments_μB": {"spins along c": {"Fe": 0.063, "Co": 0.085, "Ni": 0.013, "Pt": 0.09}, "spins along b": {"Fe": 0.061, "Co": 0.073, "Ni": 0.02, "Pt": 0.09}}}, "measured": ["Measured on Fe0.25Co0.25Ni0.25Pt0.25 (alloy, Fm-3m): saturation moment per atom 1.464 μB (magnetization isotherm at 50 K).", "Measured on Fe0.25Co0.25Ni0.25Pt0.25 (alloy, Fm-3m): saturation moment per atom 1.456 μB (50 K, isothermal magnetization curve)."], "ground_state": {"method": "r²SCAN", "program": "dft", "energy_above_hull_meV_per_atom": 5, "magnetic_order": "ferromagnetic"}, "notes_on_the_results": {"notes": ["Spin–orbit coupling is added to the collinear state by second variation. In r²SCAN the spin moments within atomic spheres are Fe 3.21, Co 2.00, Ni 0.80, Pt 0.37 μB. The magnetic atoms are taken to be those of Fe, Co and Ni.", "The easiest direction is c. Spins along b cost 0.62 meV per magnetic atom more, and along a, the hardest, 0.84. The barrier between the first two is K = 6.00 MJ/m³, to within about 0.18 from the k-points and how they are summed.", "In meV per magnetic atom, the energy along b less that along c is made of +0.61 from spin–orbit coupling in second variation with smearing, +0.02 from removing the smearing and −0.02 from the dipolar fields between the atoms (without a sample's shape). Half the change in each element's spin–orbit energy is Fe +0.02, Co −0.13, Ni +0.04, Pt +0.64. That splits what two elements cause together equally between them, and would add up to the first part if second order were exact.", "Orbital moments are means over a site's atoms, projected on orthogonalised (Löwdin) atomic orbitals, in second variation, and positive where parallel to the atom's spin.", "The dipolar part is summed over the spin density of the run without spin–orbit coupling. It leaves out each atom's field on itself, taking an atom to be all the points that lie nearest to it.", "In its projected form, r²SCAN sees the spin density only along the direction that is being tested, so a tilt of the spins away from that direction has no exchange field.", "The finest k-mesh has 5,488 points. The directions' energies are summed on it by tetrahedra, which have no smearing but converge more slowly with the k-mesh. The density, the spin and orbital moments and the elements' shares have a Gaussian smearing of 0.1 eV. The PAW data and the cutoff, of 627 eV, are the defaults of the DFT code."]}, "run_times": {"this_property": ["r²SCAN single point (4 atoms, 686 k-points, spin-polarised): 44 s on 4 vCPUs (Intel Xeon).", "NumPy and SciPy, dipolar sum over the spin density: 3 s on 4 vCPUs (Intel Xeon).", "r²SCAN single point with force-theorem magnetic anisotropy, continued from the converged state (4 atoms, 686 k-points, 5,488-point k-mesh for the non-self-consistent bands, spin-polarised): 5.0 min on 4 vCPUs (Intel Xeon).", "Together these used 23 vCPU-minutes."]}}